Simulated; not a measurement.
{"formula": "CaPt4Ge12", "space_group": "Im-3", "property": "orbital make-up of the electronic states", "method": {"name": "r²SCAN, with Löwdin's projections of the states", "program": "our DFT code", "known_error": "In our tests on 61 crystals, our DFT code and VASP agreed within 0.05 eV on a centre and 1 point on a share nine times in ten, but another choice of orbitals often changes a share by 10 to 60% of itself, and typically moves a centre by 0.1 eV, or by 0.3 for an early metal's d and 0.7 for a metal's p."}, "notes": ["Our DFT code projects the states on free atoms' orbitals, made orthogonal by Löwdin's method, and our own script averages over energy, so counts and shares are approximate.", "A shell's centre is the mean energy of the middle 80% of its filled states, over all its element's atoms, and its marks are the means around their 10% and 90% points. Its count includes its share of the bonds, so a formally empty shell has one too.", "Energies are from the Fermi level, and states are counted down to −12 eV, or −17 for Ge 4s and Ge 4p. A shell may have gaps between its marks, so its centre is a mean and needn't be a level. Weight in a distant band can pull a mark far out, and the centre too.", "Densities of states are of both spins, and are converged to about 5%, except beside narrow peaks and in dips. Those at the Fermi level are averaged over about 0.1 eV, so beside a steep edge they take in its tail.", "The rest of the states lies in shells that aren't named, such as most elements' outer s, or in no orbital, as between the atoms. Most metals' empty p shells aren't projected on, so their neighbours' counts and shares take in part of that weight.", "The empty d shell of Ca is projected on for the shares, and not for the counts.", "The d shell of Ca is wide enough to take in part of the neighbours' states, so its weight at the Fermi level can be too high.", "These states are calculated without spin–orbit coupling, which would split Pt 5d."], "values": {"filled_shells": {"Pt 5d": {"electrons_per_atom": 8.9, "centre_eV": -3.88, "lower_mark_eV": -6.0, "upper_mark_eV": -2.1}, "Ge 4s": {"electrons_per_atom": 1.5, "centre_eV": -8.21, "lower_mark_eV": -11.2, "upper_mark_eV": -2.6}, "Ge 4p": {"electrons_per_atom": 2.6, "centre_eV": -3.23, "lower_mark_eV": -8.2, "upper_mark_eV": -0.5}}, "states_at_the_fermi_level_per_eV_per_atom": 0.47, "mean_states_per_eV_per_atom_in_ranges_from_the_fermi_level": {"−1.5 to 0 eV": 0.54, "−0.3 to 0 eV": 0.49, "0 to 0.3 eV": 0.49, "0 to 1.5 eV": 0.23}, "shares_at_the_fermi_level_percent": {"Ge 4p": 79, "Pt 5d": 7, "Ge 4s": 6, "Ca 3d": 3, "the rest": 5}, "states_at_the_fermi_level_per_eV_per_atom_of_its_element": {"Ca 3d": 0.24, "Pt 5d": 0.14, "Ge 4s": 0.037, "Ge 4p": 0.53}}, "structure": {"cell": {"a": 8.658}, "sites": [["Ca", "2a", 0, 0, 0], ["Pt", "8c", 0.25, 0.25, 0.25], ["Ge", "24g", 0, 0.1493, 0.3535]], "relaxed_in": "r²SCAN", "starting_structure": "a calculated one from the Alexandria database"}, "ground_state": {"method": "r²SCAN", "program": "our DFT code", "energy_above_hull_meV_per_atom": 45, "magnetic_order": "none"}, "notes_on_the_results": {"notes": ["Within 1.5 eV of the Fermi level the density of states, per eV and atom and averaged over about 0.1 eV, is highest (0.61) at −1.35 eV. It stays above half of that from −2.53 to +0.47 eV, which reaches beyond those 1.5 eV. Within 1.5 eV of the Fermi level it is lowest (0.007) at the upper end of that range."]}, "run_times": {"this_property": ["Our DFT code, r²SCAN single point with density of states, 2 runs (17 atoms, 6×6×6 k-mesh, 11×11×11 k-mesh for the density of states): 15 to 19 s each on 16 vCPUs (AMD EPYC).", "Of these, the runs added for the analysis of the shells (methods run: r²SCAN) used 5.1 vCPU-minutes.", "Of these, the runs added for the analysis of the Fermi level (methods run: r²SCAN) used 4.0 vCPU-minutes.", "A calculation may also rest on runs that weren't added for it."]}}